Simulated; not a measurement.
{"formula": "MoRh3Ga2", "space_group": "P4/mmm", "property": "orbital make-up of the electronic states", "method": {"name": "r²SCAN, with Löwdin's projections of the states", "program": "our DFT code", "known_error": "In our tests on 61 crystals, our DFT code and VASP agreed within 0.05 eV on a centre and 1 point on a share nine times in ten, but another choice of orbitals often changes a share by 10 to 60% of itself, and typically moves a centre by 0.1 eV, or by 0.3 for an early metal's d and 0.7 for a metal's p."}, "notes": ["Our DFT code projects the states on free atoms' orbitals, made orthogonal by Löwdin's method, and our own script averages over energy, so counts and shares are approximate.", "A shell's centre is the mean energy of the middle 80% of its filled states, over all its element's atoms, and its marks are the means around their 10% and 90% points. Its count includes its share of the bonds, so a formally empty shell has one too.", "Energies are from the Fermi level, and states are counted down to −12 eV, or −17 for Mo 4d, Ga 4s and Ga 4p. A shell may have gaps between its marks, so its centre is a mean and needn't be a level. Weight in a distant band can pull a mark far out, and the centre too.", "Densities of states are of both spins, and are converged to about 5%, except beside narrow peaks and in dips. Those at the Fermi level are averaged over about 0.1 eV, so beside a steep edge they take in its tail.", "The rest of the states lies in shells that aren't named, such as most elements' outer s, or in no orbital, as between the atoms. Most metals' empty p shells aren't projected on, so their neighbours' counts and shares take in part of that weight."], "values": {"filled_shells": {"Mo 4d": {"electrons_per_atom": 5.0, "centre_eV": -2.9, "lower_mark_eV": -5.2, "upper_mark_eV": -0.7}, "Rh 4d": {"electrons_per_atom": 8.3, "centre_eV": -3.23, "lower_mark_eV": -5.5, "upper_mark_eV": -1.4}, "Ga 4s": {"electrons_per_atom": 1.0, "centre_eV": -8.19, "lower_mark_eV": -10.5, "upper_mark_eV": -4.0}, "Ga 4p": {"electrons_per_atom": 2.1, "centre_eV": -4.8, "lower_mark_eV": -8.8, "upper_mark_eV": -1.6}}, "states_at_the_fermi_level_per_eV_per_atom": 0.48, "mean_states_per_eV_per_atom_in_ranges_from_the_fermi_level": {"−1.5 to 0 eV": 0.53, "−0.3 to 0 eV": 0.3, "0 to 0.3 eV": 0.58, "0 to 1.5 eV": 0.68}, "shares_at_the_fermi_level_percent": {"Rh 4d": 51, "Mo 4d": 36, "Ga 4p": 8, "Ga 4s": 2, "the rest": 4}, "states_at_the_fermi_level_per_eV_per_atom_of_its_element": {"Mo 4d": 1.03, "Rh 4d": 0.49, "Ga 4s": 0.024, "Ga 4p": 0.11}}, "structure": {"cell": {"a": 2.861, "c": 10.131}, "sites": [["Mo", "1a", 0, 0, 0], ["Rh", "1d", 0.5, 0.5, 0.5], ["Rh", "2h", 0.5, 0.5, 0.1836], ["Ga", "2g", 0, 0, 0.3412]], "relaxed_in": "r²SCAN", "starting_structure": "a calculated one from the Alexandria database"}, "ground_state": {"method": "r²SCAN", "program": "our DFT code", "energy_above_hull_meV_per_atom": 16, "magnetic_order": "none"}, "notes_on_the_results": {"notes": ["Within 1.5 eV of the Fermi level the density of states, per eV and atom and averaged over about 0.1 eV, is highest (1.06) at the lower end of that range. Within 1.5 eV of the Fermi level it is lowest (0.27) at −0.20 eV."]}, "run_times": {"this_property": ["Our DFT code, r²SCAN single point with density of states (6 atoms, 576 k-points, 3,703-point k-mesh for the density of states): 30 s on 4 vCPUs (AMD EPYC)."]}}